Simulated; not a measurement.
{"formula": "Li2In2GeSe6", "space_group": "Cc", "property": "the gap's shift by zero-point motion and by warming, and its slope", "method": {"name": "the gap with temperature, starting from the crystal as relaxed in r²SCAN+rVV10", "program": "VASP 6.6.1; our DFT code; the learned potential PET-OMAD", "settings": {"functional": "r2SCAN"}, "run_in": "r²SCAN", "in_general": "Second-order perturbation theory (Allen, Heine and Cardona, non-adiabatic) shifts the ground state's band edges by PBEsol's or r²SCAN's harmonic phonons, corrected for long polar waves. Thermal expansion comes from a learned potential, which relaxes the crystal itself, and its effect from the ground state's method. Anharmonicity, spin–orbit coupling and excitons are omitted. PBE's zero-point shifts mostly lie within 25% of measured ones (Miglio and others, 2020), and slopes are usually too gentle. A run that names no functional takes r²SCAN where the tool allows that for the crystal, and otherwise PBEsol. In our tests on 15 crystals, r²SCAN's zero-point shifts were 40% over measured ones at the median. PBEsol's shifts are ABINIT's or Quantum ESPRESSO 7.5's, with our own pseudopotentials. r²SCAN's are VASP's, from displaced supercells. Our scripts join the sums and work out α, the expansion, supercells' force constants and, outside ABINIT, the longest waves."}, "structure": {"cell": {"a": 12.762, "b": 7.449, "c": 12.694, "beta": 110.04}, "sites": [["Li", "4a", 0, 0.1005, 0], ["Li", "4a", 0.211, 0.2947, 0.6676], ["In", "4a", 0.0234, 0.4068, 0.3142], ["In", "4a", 0.3458, 0.0702, 0.0102], ["Ge", "4a", 0.275, 0.2336, 0.2517], ["Se", "4a", 0.0182, 0.2549, 0.4971], ["Se", "4a", 0.1965, 0.2623, 0.0577], ["Se", "4a", 0.2031, 0.9775, 0.3061], ["Se", "4a", 0.2299, 0.4859, 0.3371], ["Se", "4a", 0.3972, 0.2301, 0.6235], ["Se", "4a", 0.4684, 0.2491, 0.3031]], "relaxed_in": "r²SCAN+rVV10", "starting_structure": "a measured one from the Crystallography Open Database"}, "values": {"zero-point_shift_of_the_gap_with_r²SCAN's_phonons_in_meV": null, "shift_of_the_gap_at_300_K_from_the_static_crystal's_with_r²SCAN's_phonons_in_meV": null, "change_of_the_gap_with_temperature_near_300_K_with_r²SCAN's_phonons_in_meV/K": null, "change_of_the_gap_with_temperature_near_300_K_at_a_fixed_lattice_with_r²SCAN's_phonons_in_meV/K": -0.569, "zero-point_shift_of_the_gap_at_a_fixed_lattice_with_r²SCAN's_phonons_in_meV": -109, "shift_of_the_gap_at_300_K_at_a_fixed_lattice_with_r²SCAN's_phonons_in_meV": -230, "band_gap_at_300_K_with_r²SCAN's_phonons_in_eV": null, "Fröhlich_coupling_α_of_the_more_strongly_coupled_carrier_with_r²SCAN's_phonons": 1.7}, "notes_on_the_results": {"notes": ["The gap with temperature, by the non-adiabatic theory of Allen, Heine and Cardona in VASP, with r²SCAN's electrons and harmonic phonons in the ground state's own cell. Between the ground state's band edges this calculation has a gap of 1.64 eV.", "At a fixed lattice, zero-point motion moves the valence edge (at Γ) by +64 meV and the conduction edge (at Γ) by −45, and so the gap by −109. At 300 K these are +156, −74 and −230 meV.", "For comparison, the long-range field of polar phonons alone would bind a hole by 45 meV (α = 1.7, with ⟨√m⟩² = 1.1 electron masses), and an electron by 24 meV (α = 0.94, with ⟨√m⟩² = 0.33 electron masses). That is Fröhlich's αħω, with ε∞ = 5.9, ε₀ = 9.9 and a mean polar phonon of 26 meV. The Born charges and ε∞ are by perturbation theory in our DFT code, with r²SCAN.", "The phonons' mean energy is 20 meV. The atoms' root mean square displacements along one axis at 0 and 300 K are, in pm: Li 10.5 and 18.6; Ge 4.2 and 10.4; Se 4.9 and 13.1; In 4.4 and 12.8.", "The thermal expansion is left out, since in the learned potential PET-OMAD, which relaxes the structure in place of DFT, some modes change so steeply with strain that the approximation fails by 300 K, as it does near a soft mode or in a very anharmonic crystal. Taken at face value it gives a mean linear coefficient of 38.7 × 10⁻⁶/K.", "Without the expansion there are no totals. At a fixed lattice, the gap changes by −0.569 meV/K near 300 K.", "The phonons were calculated in one supercell, of 88 atoms and with one wave vector for its electrons, and interpolated to a mesh of 10×10×6, with a correction for longer polar waves. Halving that mesh moves the shifts at 0 and 300 K by 25 and 9 meV, and the slope by 0.07 meV/K. The sum's broadening, of 20 meV, makes the polar phonons' part of the slope a tenth or two too steep. The interpolation has the atoms' dipoles but not their quadrupoles, which overstates the piezoelectric coupling to sound, and can steepen the gap's fall by a few hundredths of a meV/K. Li moves so far that anharmonicity, which is left out, probably matters at 300 K."]}, "run_times": {"this_calculation": ["Our DFT code, r²SCAN single point (22 atoms, 30 k-points): 37 s on 4 vCPUs (AMD EPYC).", "Our DFT code, r²SCAN DFPT permittivity and Born charges with their ground state (22 atoms, 30 k-points, 75-point k-mesh for the density and further k-points of its own for the field's response): 4.3 min on 16 vCPUs (Intel Xeon).", "The learned potential PET-OMAD, relaxation, and quasi-harmonic phonons in supercells (22-atom unit cell): 2.7 min on 16 vCPUs (AMD EPYC).", "Our DFT code, r²SCAN+rVV10 single point with band energies, 3 runs (22 atoms, 18 k-points): from 15 s to 24 s (both of those: bands at 5 k-points) on 16 vCPUs, summing to 60 s."]}}